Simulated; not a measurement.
{"formula": "CuAlO2", "space_group": "R-3m", "property": "point defect", "of": {"defect": "Mn on Cu's site"}, "method": {"name": "r²SCAN supercell at one k-point, searched from several starting structures in PBEsol, corrected for its size, and set against HSE06's band edges", "program": "VASP 6.6.1, with our DFT code for the band edges and the permittivity, and pydefect 0.10.1 for the correction", "known_error": "Twenty-nine levels of Ti to Cu, nearly all in tetrahedral semiconductors, were 0.2 eV from measured ones on average, but both in gaps of over 3.5 eV were 0.8 too high; formation energies were 0.5 eV off for Schottky and Frenkel pairs, nearly all in halides, and a like calculation of neutral oxygen vacancies was 0.8 eV off."}, "notes": ["Charges from +4 to −2 were calculated, in a supercell of 80 atoms whose images lie 9.9 Å apart. There, at one mean-value k-point, away from Γ, VASP relaxed 30 defect structures with PBEsol, and then, with r²SCAN, the best at each charge that the defect held. A relaxation stops, often at its first step in the second functional, once it is predicted to gain under 4 meV more in the first or 8 meV in the second, and that gain is counted. One that runs out of steps may have up to 50 meV left. The size correction (after Kumagai and Oba) uses a static permittivity of 6.7 to 10.2 by axis.", "Where Mn has a partly filled d or f shell, its levels are less sure, since r²SCAN misplaces such a shell.", "The remaining notes are on the crystal's structure and ground state.", "r²SCAN puts Cu's and Ag's filled d levels too high, so such a compound's gap is typically 0.8 to 1.5 eV too narrow, and can close."], "caution": "Some of these results are doubtful; see the notes after them.", "values": {"host_band_gap_eV": 3.48, "stable_charges": [1, 0, -1], "transition_levels": [{"charges": "+1/0", "above_valence_band_eV": 1.99, "below_conduction_band_eV": 1.49}, {"charges": "0/-1", "above_valence_band_eV": 3.23, "below_conduction_band_eV": 0.25}], "formation_energy_with_fermi_level_at_valence_band_top_eV": {"+1": 0.4, "0": 2.39, "-1": 5.62}, "formation_energy_with_fermi_level_in_mid_gap_eV": 2.14, "growth_for_these_energies": {"favours_the_defect": "most", "chemical_potentials_from_elements_at_0_K_eV": {"Mn": -2.57, "Cu": 0.0}, "in_equilibrium_with": ["elemental Cu", "solid Al₂O₃ from the Materials Project", "solid Mn₅O₈ from the Materials Project"]}, "unpaired_electrons": {"+1": 5, "0": 4, "-1": 3}, "capture_of_a_carrier": {"charge_before": 0, "captures": "hole", "zero_phonon_line_eV": 1.99, "relaxation_energy_eV": 0.27, "mean_phonon_energy_meV": 68, "huang_rhys_factor": null, "classical_barrier_to_nonradiative_capture_eV": null, "emission_peak_if_radiative_eV": 1.73, "emission_width_at_300_K_eV": 0.34}}, "structure": {"cell": {"a": 2.845, "c": 16.943}, "sites": [["Cu", "3a", 0, 0, 0], ["Al", "3b", 0, 0, 0.5], ["O", "6c", 0, 0, 0.1098]], "relaxed_in": "r²SCAN", "starting_structure": "a calculated one from the Materials Project"}, "ground_state": {"method": "r²SCAN", "program": "our DFT code", "energy_above_hull_meV_per_atom": 0, "magnetic_order": "none"}, "notes_on_the_results": {"notes": ["Aligned by the mean electrostatic potential, HSE06's valence-band top lies 0.87 eV below r²SCAN's, and its conduction-band bottom 0.35 eV above r²SCAN's, whose gap is 2.26 eV with the supercell's settings. Unless it is said below, a deep level stays put while those edges move, so its depth changes by that edge's shift.", "At a charge of +1, with five unpaired electrons and 88% of the atoms' spin on one Mn, it has 2 O at 1.89 Å, where Cu had 2 O at 1.86 Å. At a charge of 0, with four unpaired electrons and 97% of the atoms' spin on one Mn, it has 2 O at 1.89 Å, where Cu had 2 O at 1.86 Å. At a charge of −1, with three unpaired electrons and 95% of the atoms' spin on one Mn, it has 2 O at 1.90 Å, where Cu had 2 O at 1.86 Å.", "At a charge of 0 the defect can capture a hole from the valence-band top, which frees 1.99 eV. The atoms then move, by 1.0 amu^½ Å in mass-weighted distance, and give 0.27 eV to phonons, so the emission peaks at 1.73 eV. Of that relaxation, 0.16 eV is the correction for the cell's size, mostly for the ions' polarisation beyond it. The motion and its forces are only those within the cell. By the forces that set off that motion, the phonons' mean energy is 68 meV. That makes the band 0.32 eV wide at half its height in the cold, and 0.34 eV at 300 K. The classical barrier to capture and the Huang–Rhys factor are too sensitive to the small forces that were left on the initial structure to be given. Any error in HSE06's gap passes into these energies. Stiff modes rule the phonons' mean energy, so a Huang–Rhys factor made from it would be a lower bound. This isn't the light of a transition within Mn's own d or f shells, which wasn't calculated. In our tests in GaN, this method's emission peaks were 0.15 to 0.9 eV too low.", "With the Fermi level at the valence-band top, the formation energy is 3.93 eV at a charge of +2 and 12.26 eV at −2. By these runs those charges are never stable, and in a larger cell the defect may not keep them.", "O₂ is taken as no richer than at 1000 K and 1 bar, and all else is at 0 K. Elemental Mn is taken as antiferromagnetic, body-centred cubic δ-Mn. That came out below α-Mn, the real form at room temperature, in the collinear magnetic orders that we calculated.", "The level (0/−1) lies inside r²SCAN's own conduction band, and would leave the gap if it moved with that edge to HSE06's. Only the nearest neighbours are listed, so longer bonds may be left out. HSE06 often makes so wide a gap too narrow, by a few tenths of an eV or, in the widest, by over 2 eV, so levels may lie further from one edge or both than is given, and one just inside the true gap may be missed. The edges' error also passes into the formation energies of charged states, and of those with a shallow or localised carrier."]}, "run_times": {"this_property": ["Our DFT code, r²SCAN single point (4 atoms, 256 k-points): 4 s on 4 vCPUs (Intel Xeon).", "Our DFT code, HSE06 single point with band energies (4 atoms, 256 k-points, bands at 5 k-points): 23 s on 16 vCPUs (AMD EPYC).", "Our DFT code, r²SCAN single point with band energies (4 atoms, 500 k-points, bands at 4 k-points): 5 s on 4 vCPUs (AMD EPYC).", "Our DFT code, r²SCAN DFPT Γ-point phonons, permittivity and Born charges with their ground state (4 atoms, 400 k-points, further k-points of its own for the field's response): 13 s on 4 vCPUs (AMD EPYC).", "pydefect, finite-size charge corrections, 32 runs: 2 to 4 s each on 4 vCPUs, summing to 68 s.", "Its runs, timed or not, include those on the perfect crystal, and any on an element, but not those behind its hull of competing phases."]}}